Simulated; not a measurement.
{"film": "amorphous In–Ga–Zn oxide (In:Ga:Zn = 2:3:1)", "defect": "one H in an oxygen vacancy", "method": "Plane-wave PAW DFT in VASP 6.6.1, with the potentials In_d, Ga_d_GW, Zn, O and H, at 450 eV, in a periodic amorphous cell of about 72 metal atoms, made self-consistent at the one k-point (¼, ¼, ¼). Each run begins with a rough one in PBEsol, which in a charged cell gives a BRMIX warning, as it starts from neutral atoms. Every run is a single point at a structure that r²SCAN relaxed in our DFT code, in a cell that a learned potential had quenched. A defect's structure is a minimum from a search about one site. It needn't be the lowest there, nor its charge the stable one. The cell has one defect for about 100 O, and a uniform background cancels any charge. Its O are matched to the perfect film's by the least movement, which also names any vacant site, and a distance from the defect is from the nearest of that site and its H. r²SCAN and LAK are meta-GGAs, and HSE06 is a screened hybrid. A hyperfine coupling, as ESR or ENDOR sees it, is between the cell's one unpaired electron and a nucleus, with the atoms at rest, scalar relativity and no spin–orbit coupling. It has an isotropic (Fermi contact) part and a dipolar one, and its principal values include both. The core's polarisation is included for O, and left out for the metals. The nuclear g-factors are 5.586 for ¹H, −0.758 for ¹⁷O, 1.231 for ¹¹⁵In, 1.344 for ⁶⁹Ga and 0.350 for ⁶⁷Zn, from PySCF's table. An atom's spin is that within its own sphere, so the atoms' spins add up to less than one, and H's small sphere holds only about 37% of a neutral H atom's. The spread is the share of the atoms over which the spin lies, by the participation ratio of their spins' sizes. The pattern's standard deviation is that in field of all the ESR lines together, resolved splittings included, from the couplings of all the cell's In, Ga and H, taken as those isotopes, over all directions, at a g of 2 and in a much greater field. It isn't one line's width, and where one nucleus gives most of it, ESR may see separate lines. In, Ga and Zn count as bonded to O within 2.65, 2.35 and 2.5 Å, and to H within 2.45, 2.2 and 2.25, and H to O within 1.3.", "film's_making": "The film is modelled by 8 cubic, periodic and stoichiometric cells of 174 atoms, with no surface and no hydrogen of their own. A learned potential cooled each from a melt, at 10 K/ps from 1,900 to 700 K, at no pressure. r²SCAN relaxed the cells to zero pressure, though a cube keeps a shear stress of about 1 GPa, and aged them: it put a vacancy (neutral, and +2) or a proton at each O, or a hydride beside each metal atom, relaxed, undid that and relaxed again, and kept any form that was over 0.04 eV lower with no O–O or metal–metal bond. A wider search can still find lower ones. A sputtered or ALD film isn't made so, and its structure may differ.", "known_errors": "Such a form is almost never the stable one, and many sites have none. Of about 2,100, 99% lay over the mean of the two neighbouring charges in HSE06, and a neutral H atom by 1.7 to 3.2 eV. In eight small radicals in r²SCAN, each element's largest principal values were on average within 3% of those of PySCF with all electrons. In another, whose spin lies in a p orbital of O, r²SCAN's isotropic part there was 50% too large, and HSE06's 4%. At a Zn with spin in its d shell, the core's term that is left out can exceed the isotropic coupling. In six defects' cells in r²SCAN, four k-points moved the largest isotropic coupling by at most 3%, though in three the gap closed, so a larger cell, which wasn't tried, might not hold the electron so. LAK's and HSE06's values are at r²SCAN's structure, and would differ at their own. No second code has repeated a film.", "lab_check": "Against the largest principal values at ten nuclei, of interstitial Zn in ZnSe, H in CaF₂, muonium in MgO and the radicals ZnH, GaO and InO, HSE06's median miss was 5%, with eight within 30%, which passes our bars of 15% and three quarters. r²SCAN's was 5%, and LAK's 6%. But the only Ga and In among them, in GaO and InO, were 46 and 68% too small in HSE06, 30 and 44% in r²SCAN, and 10 and 12% in LAK. We found no measured coupling of a vacancy, or in a film.", "series": "Hyperfine couplings: single H atoms in oxygen vacancies in amorphous In–Ga–Zn oxide (In:Ga:Zn = 2:3:1)", "cell": {"name": "cell 1, site 82", "atoms_with_no_defect": "In24 Ga36 Zn12 O102", "side_Å": 13.03, "film's_density_g/cm³": 5.81}, "charge": "0", "hydrogen_is": "H on metal", "metals_about_the_vacant_site_in_the_perfect_film": "In2GaZn", "about_this_form": ["A wider search in r²SCAN has since found a lower form at this site and charge."], "electrons": "one more than O²⁻, OH⁻, H⁻ and H₂ need", "spin's_spread": {"r²SCAN": 0.055, "LAK": 0.053, "HSE06": 0.049}, "atom_with_the_most_spin_in_its_sphere": {"r²SCAN": "In 5", "LAK": "In 5", "HSE06": "In 5"}, "nuclei,_which_are_any_H_and_the_atoms_with_the_most_spin_or_contact_density": [{"nucleus": "¹H of atom 173", "neighbours_(and_how_many_O_each_metal_has)": "Ga at 1.61 Å (3 O), In at 2.08 Å (5 O); nearest O at 2.65 and 2.67 Å", "spin_in_s,_p_and_d": {"r²SCAN": "0.003 0.000 0.000", "LAK": "0.002 0.000 0.000", "HSE06": "0.002 0.000 0.000"}, "isotropic_coupling_MHz": {"r²SCAN": 11.1, "LAK": 9.5, "HSE06": 8.6}, "principal_values_MHz": {"r²SCAN": [9.7, 10.3, 13.2], "LAK": [8.2, 8.7, 11.8], "HSE06": [7.1, 7.6, 11.0]}}, {"nucleus": "¹¹⁵In of atom 5", "neighbours": "O at 2.09, 2.10, 2.10 and 2.25 Å; nearest metal Ga at 3.21 Å", "from_the_defect_Å": 2.03, "in_the_perfect_film": "O at 2.08, 2.08, 2.12, 2.13 and 2.22 Å; nearest metal In at 3.14 Å", "moved_from_there_Å": 0.07, "spin_in_s,_p_and_d": {"r²SCAN": "0.064 0.036 0.014", "LAK": "0.064 0.039 0.012", "HSE06": "0.073 0.036 0.014"}, "isotropic_coupling_MHz": {"r²SCAN": 2015, "LAK": 1905, "HSE06": 2063}, "principal_values_MHz": {"r²SCAN": [1966, 1972, 2107], "LAK": [1851, 1855, 2008], "HSE06": [2012, 2016, 2163]}}, {"nucleus": "¹⁷O of atom 117", "neighbours_(and_how_many_O_each_metal_has)": "Ga at 1.87 Å (4 O), In at 2.10 Å (4 O), In at 2.25 Å (6 O)", "from_the_defect_Å": 3.1, "in_the_perfect_film": "Ga at 1.86 Å (4 O), In at 2.12 Å (5 O), In at 2.20 Å (6 O)", "moved_from_there_Å": 0.06, "spin_in_s,_p_and_d": {"r²SCAN": "0.008 0.084 0.000", "LAK": "0.008 0.089 0.000", "HSE06": "0.009 0.082 0.000"}, "isotropic_coupling_MHz": {"r²SCAN": -74, "LAK": -76, "HSE06": -75}, "principal_values_MHz": {"r²SCAN": [-58, -58, -107], "LAK": [-60, -60, -108], "HSE06": [-58, -58, -107]}}, {"nucleus": "¹⁷O of atom 142", "neighbours_(and_how_many_O_each_metal_has)": "Ga at 1.87 Å (4 O), In at 2.09 Å (4 O), In at 2.14 Å (5 O)", "from_the_defect_Å": 2.57, "in_the_perfect_film": "Ga at 1.85 Å (4 O), In at 2.13 Å (5 O), In at 2.21 Å (6 O)", "moved_from_there_Å": 0.21, "spin_in_s,_p_and_d": {"r²SCAN": "0.007 0.072 0.000", "LAK": "0.007 0.074 0.000", "HSE06": "0.008 0.070 0.000"}, "isotropic_coupling_MHz": {"r²SCAN": -63.1, "LAK": -64.1, "HSE06": -64.8}, "principal_values_MHz": {"r²SCAN": [-48.9, -49.1, -91.4], "LAK": [-50.5, -50.9, -90.9], "HSE06": [-50.4, -50.5, -93.4]}}, {"nucleus": "¹¹⁵In of atom 1", "neighbours": "O at 2.09, 2.11, 2.13, 2.21 and 2.32 Å; nearest metal In at 2.99 Å", "from_the_defect_Å": 1.93, "in_the_perfect_film": "O at 2.07, 2.10, 2.14, 2.18, 2.27 and 2.29 Å; nearest metal In at 2.93 Å", "moved_from_there_Å": 0.15, "spin_in_s,_p_and_d": {"r²SCAN": "0.028 0.036 0.011", "LAK": "0.027 0.039 0.011", "HSE06": "0.031 0.036 0.011"}, "isotropic_coupling_MHz": {"r²SCAN": 817, "LAK": 768, "HSE06": 830}, "principal_values_MHz": {"r²SCAN": [771, 773, 907], "LAK": [718, 719, 866], "HSE06": [782, 784, 924]}}, {"nucleus": "¹¹⁵In of atom 20", "neighbours": "O at 2.10, 2.11, 2.14, 2.16, 2.31 and 2.37 Å; nearest metal In at 2.99 Å", "from_the_defect_Å": 4.02, "in_the_perfect_film": "O at 2.08, 2.10, 2.14, 2.16, 2.31 and 2.40 Å; nearest metal In at 2.93 Å", "moved_from_there_Å": 0.1, "spin_in_s,_p_and_d": {"r²SCAN": "0.002 0.000 0.000", "LAK": "0.002 0.000 0.000", "HSE06": "0.003 0.000 0.000"}, "isotropic_coupling_MHz": {"r²SCAN": 72.4, "LAK": 56.7, "HSE06": 70.8}, "principal_values_MHz": {"r²SCAN": [71.6, 72.0, 73.6], "LAK": [55.8, 56.5, 57.7], "HSE06": [70.0, 70.2, 72.2]}}, {"nucleus": "¹¹⁵In of atom 14", "neighbours": "O at 2.12, 2.15, 2.17, 2.21 and 2.38 Å; H at 2.08 Å; nearest metal Ga at 2.92 Å", "from_the_defect_Å": 2.08, "in_the_perfect_film": "O at 2.10, 2.11, 2.17, 2.18, 2.22 and 2.49 Å; nearest metal Ga at 2.99 Å", "moved_from_there_Å": 0.14, "spin_in_s,_p_and_d": {"r²SCAN": "0.001 0.000 0.000", "LAK": "0.001 0.000 0.000", "HSE06": "0.001 0.000 0.000"}, "isotropic_coupling_MHz": {"r²SCAN": 46.3, "LAK": 27.5, "HSE06": 37.7}, "principal_values_MHz": {"r²SCAN": [45.5, 45.6, 47.9], "LAK": [26.7, 26.9, 28.9], "HSE06": [36.7, 36.8, 39.6]}}], "ESR_pattern's_standard_deviation_mT": {"whole": {"r²SCAN": 223.6, "LAK": 211.1, "HSE06": 228.7}, "without_the_nucleus_that_adds_most": {"r²SCAN": 84.9, "LAK": 79.5, "HSE06": 86.1}}, "run_times": ["r²SCAN single point with spin, and hyperfine couplings, in VASP (174 atoms): 3,283 s on 16 vCPUs (AMD EPYC).", "LAK single point with spin, and hyperfine couplings, in VASP (174 atoms): 3,334 s on 16 vCPUs (AMD EPYC).", "HSE06 single point with spin, and hyperfine couplings, in VASP (174 atoms): 4,864 s on 32 vCPUs (AMD EPYC)."]}